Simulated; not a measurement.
{"property": "binding energies and charge levels of a defect pair", "host": "silicon", "formula": "Si", "space_group": "Fd-3m", "defect": "Au on a site of Si next to a vacancy of Si", "symbol": "Au_Si–v_Si", "method": "The defects' values and the gaps are calculated by DFT, and not measured. The main ones are the hybrid HSE06's, with r²SCAN's beside them where those were obtained. The program is the DFT code (and for some runs version 0.2.0), a plane-wave PAW code, at 420 eV, with one mean-value k-point in each supercell. In every functional the cell is held at r²SCAN's lattice, and the host's sites and the distances between them are r²SCAN's. At each charge r²SCAN relaxed many starts in the small cell (sites, bonds made or broken, spins and random moves), and the best of those in the main cell. HSE06 then relaxed the best few at the charges that might be stable, with further starts where a carrier might settle on one atom. In the main cell the lowest states' energies add r²SCAN's change from that k-point to a 2×2×2 mesh. Charged cells have Kumagai and Oba's correction (Phys. Rev. B 89, 195205), by our own code, with the static permittivity. Band edges are the perfect crystal's in the same functional, a hybrid's from a coarse mesh plus r²SCAN's change to a fine one, and they aren't shifted to the measured gap. As a check of the size, r²SCAN's lowest structures were relaxed again in the large cell. There is no spin–orbit coupling, dispersion term or vibrational energy. Each run's spin is collinear and fixed. Open shells with no net spin were tried only on dangling bonds in a covalent crystal, or where some moments had turned over by themselves. Holes on separate anions were mostly tried only with parallel spins, so their net spin is undecided.", "known_error": "Against 60 measured levels of pairs, most of them in Si and none a deep one in an oxide, this method's HSE06 missed by 0.09 eV on average and by at most 0.42, so close levels or spins may be in the wrong order, and 14 of the 60 came out metastable or at or beyond a band's edge. Against 18 measured binding energies HSE06 missed by 0.21 eV on average and by at most 0.74, nearly always binding too strongly. Other functionals' values weren't checked against measurements. Levels in wide-gap oxides and nitrides are probably less sure, since they move with the share of exact exchange. The large cell moved about 95% of r²SCAN's levels and bindings by 0.09 eV or less, though it tends to move a layered host's further. Searching 61 defects again, with three times the random moves, found a lower state in HSE06 for 5 of them, by 0.2 to 0.5 eV, and at 7 of 183 stable charges.", "definitions": "The two parts are nearest neighbours of their kinds of site, and an interstitial lies beside its partner or on an atom beside it. A binding energy is the separate parts' energy less the pair's, so it's positive where they attract. At a fixed charge the parts share it in the cheapest way that their counted states allow, which may leave a hole (h⁺) or an electron (e⁻) to the crystal. At a given Fermi level each has its own stable charge, and electrons come and go at that level. A neutral defect is the lowest of its neutral state and its charged ones with their carriers given to the crystal, at the band's edge or self-trapped. Each charge has the lowest sites, shape and spin that were found for it, so a level may join states on unlike sites. Levels are thermodynamic. Stable charges, structures and unlabelled values are HSE06's. A level at or just beyond an edge is of a localised state, and may lie inside the real gap, above all where HSE06's is too narrow. Another functional's values are for the same charges, from its own valence band, and may lie outside its own gap. They're left out where no such state was obtained in it, or its lowest isn't counted. A state isn't counted if a carrier has over 30% of its weight spread on the far half of the atoms, so shallow, hydrogen-like levels are missing, and such a donor or acceptor shows as charged across the gap. Nor is one in which the host breaks down at an extreme charge, by joining its anions with more holes than the parts bring or by further atoms leaving their sites, though most that have a milder charge's shape do count, as do most pairs with v_O at +2. Such states weren't searched in full. A state's energy is its cell's less the perfect cell's, with its electrons exchanged at the valence band's top and no reservoir for its atoms. Its nearest atoms are in Å from its middle. An atom's moment is the spin in its share of the cell, which can be a neighbour's dangling bond's. A small v is a vacancy.", "notes_with_values_in_HSE06_unless_they_name_another_method": ["Some of these results are doubtful; see the notes after them."], "band_gap_eV": {"HSE06": 1.14, "r2SCAN": 0.77}, "binding_energies": {"at_fixed_charge": [{"reaction": "Au_Si(-1) + v_Si(0) → Au_Si–v_Si(-1)", "binding_eV": {"HSE06": 3.86, "r2SCAN": 3.66, "r2SCAN_in_the_large_cell": 3.66}}], "by_fermi_level_in_HSE06": [{"fermi_level": "the valence band's top", "reaction": "Au_Si(+1) + v_Si(+2) + 4 e⁻ → Au_Si–v_Si(-1)", "binding_eV": {"HSE06": 2.75}}, {"fermi_level": "mid-gap", "reaction": "Au_Si(0) + v_Si(0) + e⁻ → Au_Si–v_Si(-1)", "binding_eV": {"HSE06": 3.75}}, {"fermi_level": "the conduction band's bottom", "reaction": "Au_Si(-1) + v_Si(-2) → Au_Si–v_Si(-1) + 2 e⁻", "binding_eV": {"HSE06": 3.27}}], "between_neutral_defects_in_HSE06": {"binding_eV": {"HSE06": 3.18}, "with_their_carriers_in_the_crystal": ["Au_Si–v_Si(-1)"]}}, "stable_charges_in_HSE06": [-1], "charge_transition_levels": [], "parts_alone": {"Au_Si": {"stable_charges_in_HSE06": [1, 0, -1], "charge_transition_levels": [{"transition": "(+1/0)", "above_valence_band_eV": {"HSE06": 0.19, "r2SCAN": 0.08, "r2SCAN_in_the_large_cell": 0.1}, "below_conduction_band_in_HSE06_eV": 0.96}, {"transition": "(0/-1)", "above_valence_band_eV": {"HSE06": 0.68, "r2SCAN": 0.52, "r2SCAN_in_the_large_cell": 0.51}, "below_conduction_band_in_HSE06_eV": 0.46}], "levels_at_or_just_beyond_an_edge_in_HSE06": [{"transition": "(+2/+1)", "above_valence_band_eV": {"HSE06": -0.08, "r2SCAN": -0.15, "r2SCAN_in_the_large_cell": -0.1}, "below_conduction_band_in_HSE06_eV": 1.23}, {"transition": "(-1/-2)", "above_valence_band_eV": {"HSE06": 1.18, "r2SCAN": 0.94, "r2SCAN_in_the_large_cell": 0.93}, "below_conduction_band_in_HSE06_eV": -0.04}]}, "v_Si": {"stable_charges_in_HSE06": [2, 1, 0, -1, -2], "charge_transition_levels": [{"transition": "(+2/+1)", "above_valence_band_eV": {"HSE06": 0.09, "r2SCAN": -0.12, "r2SCAN_in_the_large_cell": -0.12}, "below_conduction_band_in_HSE06_eV": 1.05}, {"transition": "(+1/0)", "above_valence_band_eV": {"HSE06": 0.15, "r2SCAN": 0.06, "r2SCAN_in_the_large_cell": 0.08}, "below_conduction_band_in_HSE06_eV": 1.0}, {"transition": "(0/-1)", "above_valence_band_eV": {"HSE06": 0.71, "r2SCAN": 0.46, "r2SCAN_in_the_large_cell": 0.48}, "below_conduction_band_in_HSE06_eV": 0.43}, {"transition": "(-1/-2)", "above_valence_band_eV": {"HSE06": 0.99, "r2SCAN": 0.79, "r2SCAN_in_the_large_cell": 0.75}, "below_conduction_band_in_HSE06_eV": 0.16}]}}, "states": [{"method": "HSE06, with r²SCAN's change to the finer mesh in its energy", "charge": -1, "stable_for_fermi_levels_eV": [0.0, 1.14], "net_spin_μB": 0, "structure": "One Au lies between the sites, with 6 Si at 2.65 to 2.66 Å. A 4-fold site of Si is empty, 1.18 Å from the Au. A 4-fold site of Si is empty, 1.18 Å from the Au. The two empty sites are 2.36 Å apart.", "energy_eV": {"HSE06": -11876.531}, "of_which_Kumagai_Oba_correction_eV": 0.108, "nearest_atoms": ["Au 0.00 0.00 0.00", "Si -0.68 -1.81 1.81", "Si 0.68 1.81 -1.81", "Si -1.82 -0.68 -1.82", "Si -1.82 1.82 0.68", "Si 1.82 -1.82 -0.68", "Si 1.82 0.68 1.82"]}], "search": {"charges_tried": [-5, -4, -3, -2, -1, 0, 1], "r2SCAN_relaxations_in_the_small_cell": 269, "r2SCAN_relaxations_in_the_main_cell": 9, "HSE06_relaxations": 2}, "host_crystal": {"lattice": "relaxed in r²SCAN", "primitive_cell_Å": ["0.0000 2.7221 -2.7221", "-2.7221 -2.7221 0.0000", "0.0000 2.7221 2.7221"], "atoms_Å": ["Si -2.0415 0.6805 -2.0416", "Si -0.6805 2.0416 2.0416"], "static_permittivity_in_r2SCAN_xx_yy_zz": [11.7, 11.7, 11.7], "supercells": {"small": {"atoms": 64, "nearest_image_Å": 10.9}, "main": {"atoms": 216, "nearest_image_Å": 16.3, "matrix": [[-3, -6, -3], [-3, 0, 3], [-3, 0, -3]], "k_point": [0.23, -0.23, -0.25]}, "large": {"atoms": 512, "nearest_image_Å": 21.8}}}, "notes_on_the_results": {"notes_with_values_in_HSE06_unless_they_name_another_method": ["Au_Si(+1) has another spin within 0.1 eV, so its spin is undecided.", "Au_Si(0) has another spin within 0.1 eV, so its spin is undecided.", "Au_Si(-1) has another spin within 0.1 eV, so its spin is undecided.", "v_Si(0) has another spin within 0.1 eV, so its spin is undecided.", "v_Si(-1) has another spin within 0.1 eV, so its spin is undecided.", "v_Si(-2) has more of the host's atoms off their sites than at 0, so its further carriers may be held by the rearranged host as much as by the defect."]}, "run_times": ["search of many r²SCAN relaxations, four at a time, in the small cell, 13 runs (63 to 64 atoms): 436 to 1,202 s each on 16 vCPUs (AMD EPYC).", "r²SCAN relaxation, in the main cell, 10 runs: 70 to 229 s each on 8 vCPUs (AMD EPYC).", "HSE06 band edges, in the primitive cell (2 atoms): 7 s on 32 vCPUs (AMD EPYC).", "r²SCAN band edges, in the primitive cell, 2 runs (2 atoms): 6 to 14 s each on 32 vCPUs (AMD EPYC).", "HSE06 relaxation, in the main cell, 3 runs: 7 to 172 s each on one H100.", "r²SCAN single point, in the main cell on 2×2×2 k-points, 3 runs: 87 to 114 s each on 16 vCPUs (AMD EPYC).", "r²SCAN single point, in the main cell: 86 s on 8 vCPUs (Intel Xeon).", "r²SCAN relaxation, in the large cell: 113 s on 32 vCPUs (AMD EPYC).", "r²SCAN relaxation, in the large cell: 9 s on one H100."]}